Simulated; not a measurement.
{"formula": "HfMnAu4", "space_group": "P4/mmm", "property": "plasma frequency and Fermi velocity", "method": {"name": "r²SCAN", "program": "The DFT code and BoltzTraP2 26.3.1", "known_error": "In our tests on 28 metals, its plasma frequencies missed the measured ones by 13% in the median and were mostly too high, most of all in the magnets Fe and FeSn, at 1.7 and 2.6 times the measured."}, "notes": ["BoltzTraP2 interpolated the bands from 192 irreducible k-points. The sums over the Fermi surface are at 300 K, without spin–orbit coupling. The plasma frequency is Drude's, unscreened. All electrons are taken to have one mean free path λ, which isn't calculated. Correlations that make electrons heavier are left out.", "These are the figures of the magnetic order that is given, and can change much with that order.", "The remaining notes are on the crystal's structure and ground state.", "r²SCAN can give a metal moments that are too large, or that the real one lacks, and can choose the wrong order."], "values": {"plasma_frequency_eV": 4.45, "rms_fermi_velocity_1e5_m_per_s": 6.25, "resistivity_times_mean_free_path_1e-16_ohm_m2": 16.5, "lowest_plasma_frequency_eV": 3.77, "highest_plasma_frequency_eV": 4.76, "resistivity_times_mean_free_path_along_best_axis_1e-16_ohm_m2": 14.6, "resistivity_times_mean_free_path_along_worst_axis_1e-16_ohm_m2": 22.0, "spin_polarisation_of_current_percent": 29}, "structure": {"cell": {"a": 3.488, "c": 8.725}, "sites": [["Hf", "1a", 0, 0, 0], ["Mn", "1d", 0.5, 0.5, 0.5], ["Au", "2g", 0, 0, 0.3399], ["Au", "2h", 0.5, 0.5, 0.1682]], "relaxed_in": "r²SCAN", "starting_structure": "a calculated one from the Open Quantum Materials Database"}, "ground_state": {"method": "r²SCAN", "program": "dft", "energy_above_hull_meV_per_atom": 24, "magnetic_order": "ferromagnetic"}, "notes_on_the_results": {"notes": ["The plasma frequency is 4.76 eV in the ab plane and 3.77 along c, with a root mean square of 4.45.", "The resistivity times λ is 14.6 × 10⁻¹⁶ Ω m² in the ab plane and 22.0 along c, with a harmonic mean of 16.5.", "The mean plasma frequency is 3.57 eV for the majority spin and 2.66 eV for the minority spin, which add in squares. In these sums the two spins have 0.22 and 0.12 states per eV and atom, with root-mean-square velocities of 6.25 and 6.24 × 10⁵ m/s. With one relaxation time, the current's spin polarisation is 29%, in favour of the majority spin.", "The remaining notes are on the crystal's structure and ground state.", "The crystal lies 24 meV per atom above another structure of this formula, one built by analogy with a form of LiHfAu₄, in space group C2/m."]}, "run_times": {"this_property": ["r²SCAN single point with band energies (6 atoms, 784 k-points, bands at 84 k-points, spin-polarised): 28 s on 4 vCPUs (AMD EPYC).", "r²SCAN single point with band energies, 2 runs (6 atoms, 784 k-points, spin-polarised): 7 s (bands at 192 k-points) and 18 s (bands at 320 k-points) on 16 vCPUs (AMD EPYC).", "BoltzTraP2, band interpolation and Boltzmann transport, 2 runs (6 atoms): 9 s (6 bands, 192 irreducible k-points) and 11 s (8 bands, 84 irreducible k-points) on 4 vCPUs (Intel Xeon).", "Together these used 9.9 vCPU-minutes."]}}